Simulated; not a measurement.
{"formula": "Y11Ir4Zn9", "space_group": "Cmmm", "property": "electric field gradients and quadrupole couplings", "method": {"name": "r²SCAN", "program": "dft", "known_error": "These runs use's own PAW data, which differ from the ground state's."}, "notes": ["The gradients are for atoms at rest. Vzz is the tensor's principal value of largest size. A coupling is the size of eQVzz/h, for the isotope's tabulated quadrupole moment Q (Stone, IAEA, INDC(NDS)-0833, 2021). A site's number counts its element's sites in the structure's order.", "Spin–orbit coupling is left out, which can move the gradients at and beside Ir. In our tests it moved some heavy elements' by next to nothing, and Bi's in Bi₂Se₃ by over half."], "caution": "Some of these results are doubtful; see the notes after them.", "structure": {"cell": {"a": 13.72, "b": 20.371, "c": 3.714}, "sites": [["Y", "2a", 0, 0, 0], ["Y", "4g", 0.2809, 0, 0], ["Y", "4i", 0, 0.1722, 0], ["Y", "4i", 0, 0.3656, 0], ["Y", "8p", 0.248, 0.1679, 0], ["Ir", "8q", 0.1439, 0.4077, 0.5], ["Zn", "2c", 0.5, 0, 0.5], ["Zn", "8q", 0.1056, 0.265, 0.5], ["Zn", "8q", 0.1335, 0.0761, 0.5]], "relaxed_in": "r²SCAN", "starting_structure": "a guess, made by putting other elements into a known structure and scaling its cell"}, "values": {"sites": {"Y1": {"Vzz_1e21_V_per_m2": 4.44, "asymmetry": 0.56}, "Y2": {"Vzz_1e21_V_per_m2": -4.52, "asymmetry": 0.91}, "Y3": {"Vzz_1e21_V_per_m2": 3.64, "asymmetry": 0.04}, "Y4": {"Vzz_1e21_V_per_m2": -4.71, "asymmetry": 0.98}, "Y5": {"Vzz_1e21_V_per_m2": 4.63, "asymmetry": 0.64}, "Ir": {"Vzz_1e21_V_per_m2": 19.3, "asymmetry": 0.62, "Vzz_axis": "along c", "isotope": "191Ir", "quadrupole_coupling_size_MHz": 381, "highest_NQR_line_MHz": 202}, "Zn1": {"Vzz_1e21_V_per_m2": 8.97, "asymmetry": 0.09, "isotope": "67Zn", "quadrupole_coupling_size_MHz": 26.5, "highest_NQR_line_MHz": 7.93}, "Zn2": {"Vzz_1e21_V_per_m2": 1.64, "asymmetry": 0.51, "isotope": "67Zn", "quadrupole_coupling_size_MHz": 4.84, "highest_NQR_line_MHz": 1.39}, "Zn3": {"Vzz_1e21_V_per_m2": -0.28, "asymmetry": 0.54, "isotope": "67Zn", "quadrupole_coupling_size_MHz": 0.822, "highest_NQR_line_MHz": 0.235}}}, "ground_state": {"method": "r²SCAN", "program": "dft", "energy_above_hull_meV_per_atom": 64, "magnetic_order": "none"}, "notes_on_the_results": {"notes": ["By Löwdin's projections in the DFT code, Ir's d orbitals hold 8.27 electrons, and dxy + dx²−y² − (dxz + dyz)/2 − dz² is −0.02, with z along the axis of Vzz. These counts move charge from anions to cations, so they compare only between sites with like neighbours, and to about 0.03 electron. A positive imbalance makes Vzz more positive, but uneven p orbitals, which aren't counted, often outweigh it.", "The gradient at Ir is less sure than the known error says.", "At Y1, Y2, Y3, Y4, Y5, Zn1, Zn2 and Zn3, a coarser mesh of k-points may change the gradient by up to a quarter, or by 0.04 × 10²¹ V/m² where it is small.", "Where the asymmetry is near 1, Vzz's sign and axis say little."]}, "run_times": {"this_property": ["r²SCAN single point with electric field gradients (24 atoms, 432 k-points): 34 s on 16 vCPUs (Intel Xeon).", "r²SCAN single point with electric field gradients on a coarser k-mesh as a check (24 atoms, 168 k-points): 1.8 min on 4 vCPUs (Intel Xeon).", "r²SCAN single point (24 atoms, 168 k-points): 77 s on 16 vCPUs (Intel Xeon).", "Together these used 37 vCPU-minutes."]}}